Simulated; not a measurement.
{"formula": "Li4Cr3Ti3Sn2O16", "space_group": "Cm", "property": "relaxed structure and formation energy", "method": {"name": "r²SCAN+U (U = 1 eV on Cr and 1.4 eV on Ti)", "program": "dft", "known_error": "On oxides and halides with a U in our tests, it missed measured formation enthalpies by 0.03 eV per atom and volumes by 1% on average. Its competing phases and elements may have used any of our builds. Put on one zero, their energies agreed within 0.13 meV per atom in nine of ten, but about one magnetic run in fifty ended in another state."}, "notes": ["A learned potential took the relaxation's first steps, and DFT finished it. No distortion of lower symmetry was looked for, except any that an order of spins or orbitals brings, so the crystal may be unstable against one.", "The values with spin–orbit coupling rest on a further run, with no atom moved and the spins started along c. All the others leave it out.", "The hull is built from a list of measured and predicted phases of these elements, in the same method. Most of those were relaxed by a learned potential and then loosely by DFT, which in a few left the potential's cell as it was.", "The energies of the metals with a U, and of O₂, F₂ and Cl₂, each have a shift that is fitted to measured formation enthalpies.", "A label such as Li1 counts that element's sites, in the structure's order.", "In our tests on oxides, the gap in r²SCAN with a U missed measured ones by 0.5 eV on average, and was about as often too wide as too narrow.", "r²SCAN+U can choose the wrong magnetic order, or give one to a crystal that really has none."], "caution": "Some of these results are doubtful; see the notes after them.", "structure": {"cell": {"a": 10.234, "b": 5.882, "c": 9.685, "beta": 90.45}, "sites": [["Li", "2a", 0, 0, 0], ["Li", "2a", 0.0002, 0, 0.5001], ["Li", "2a", 0.3341, 0, 0.4036], ["Li", "2a", 0.6673, 0, 0.9073], ["Cr", "2a", 0.1685, 0, 0.7218], ["Cr", "4b", 0.0846, 0.2556, 0.2215], ["Ti", "2a", 0.8305, 0, 0.2234], ["Ti", "4b", 0.4167, 0.2378, 0.7219], ["Sn", "2a", 0.328, 0, 1.0007], ["Sn", "2a", 0.666, 0, 0.4972], ["O", "2a", 0.1573, 0, 0.1068], ["O", "2a", 0.3287, 0, 0.6105], ["O", "2a", 0.4813, 0, 0.8543], ["O", "2a", 0.5182, 0, 0.3457], ["O", "2a", 0.6707, 0, 0.1144], ["O", "2a", 0.8368, 0, 0.6071], ["O", "2a", 0.9986, 0, 0.3162], ["O", "2a", 1.0006, 0, 0.8155], ["O", "4b", 0.0785, 0.2438, 0.6072], ["O", "4b", 0.2431, 0.2769, 0.344], ["O", "4b", 0.2593, 0.2242, 0.845], ["O", "4b", 0.4159, 0.2595, 0.1095]], "relaxed_in": "r²SCAN+U (U = 1 eV on Cr and 1.4 eV on Ti)", "before_relaxation": {"source": "a calculated one from the Materials Project", "space_group": "Cm", "cell": {"a": 10.328, "b": 5.974, "c": 9.818, "beta": 90.1}, "sites": [["Li", "2a", 0, 0, 0], ["Li", "2a", 0, 0, 0.4984], ["Li", "2a", 0.3337, 0, 0.3988], ["Li", "2a", 0.6656, 0, 0.9026], ["Cr", "2a", 0.1693, 0, 0.7196], ["Cr", "4b", 0.0842, 0.2536, 0.2202], ["Ti", "2a", 0.8288, 0, 0.2212], ["Ti", "4b", 0.4143, 0.2445, 0.7211], ["Sn", "2a", 0.3294, 0, 0.9997], ["Sn", "2a", 0.6631, 0, 0.4943], ["O", "2a", 0.158, 0, 0.1052], ["O", "2a", 0.3356, 0, 0.611], ["O", "2a", 0.4806, 0, 0.8457], ["O", "2a", 0.5167, 0, 0.3427], ["O", "2a", 0.6707, 0, 0.1125], ["O", "2a", 0.8358, 0, 0.6076], ["O", "2a", 0.9968, 0, 0.3147], ["O", "2a", 0.9999, 0, 0.8149], ["O", "4b", 0.0775, 0.2426, 0.6066], ["O", "4b", 0.2438, 0.2777, 0.3433], ["O", "4b", 0.2599, 0.2256, 0.8433], ["O", "4b", 0.4156, 0.2608, 0.1076]]}}, "values": {"formation_energy_eV_per_atom": -2.576, "energy_above_hull_meV_per_atom": 21, "band_gap_eV": 0.86, "gap_is_direct": false, "least_direct_gap_eV": 0.95, "density_g_per_cm3": 4.68, "volume_Å3_per_atom": 10.41, "magnetic_order": "ferrimagnetic", "kind_of_order_is_decided_in_this_method": false, "net_moment_μB_per_formula_unit": 2.0, "formation_energy_with_spin_orbit_eV_per_atom": -2.575, "band_gap_with_spin_orbit_eV": 0.86, "dimensions_of_bonding": 3, "is_polar": true, "nearest_neighbours_Å": {"Li–O": 1.78, "Ti–O": 1.93, "Cr–O": 1.95, "Sn–O": 2.03}, "neighbours": {"Li1 and Li2": "4 O at 1.78 to 1.97 Å [LiO₄, with angles of 92 to 123°]", "Li3 and Li4": "4 O at 1.96 to 2.01 Å [LiO₄ tetrahedron, angles 106 to 113°]", "Cr1 and Cr2": "6 O at 1.95 to 2.03 Å [CrO₆ octahedron, angles 80 to 98°]", "Ti1": "6 O at 1.93 to 2.00 Å [TiO₆ octahedron, angles 82 to 97°]", "Ti2": "6 O at 1.98 to 2.07 Å [TiO₆ octahedron, angles 80 to 97°]", "Sn1 and Sn2": "6 O at 2.03 to 2.14 Å [SnO₆ octahedron, angles 76 to 97°]", "O1 and O4": "1 Li at 1.91 to 1.97 Å, 2 Cr at 2.00 to 2.02 Å and 1 Sn at 2.03 to 2.10 Å", "O2": "1 Cr at 1.97 Å, 2 Ti at 1.98 Å and 1 Li at 2.00 Å", "O3 and O6": "1 Li at 1.97 Å, 2 Ti at 2.01 to 2.07 Å and 1 Sn at 2.04 to 2.12 Å", "O5": "1 Ti at 1.94 Å, 2 Cr at 1.98 Å and 1 Li at 2.01 Å", "O7": "1 Li at 1.78 Å, 1 Ti at 1.93 Å and 2 Cr at 1.97 Å", "O8": "1 Li at 1.79 Å, 1 Cr at 1.95 Å and 2 Ti at 1.98 Å", "O9, O10, O11 and O12": "1 Li at 1.94 to 1.97 Å, 1 Ti at 1.98 to 2.01 Å, 1 Cr at 2.00 to 2.03 Å and 1 Sn at 2.06 to 2.14 Å"}, "shortest_distances_of_other_pairs_Å": {"Li–Cr": 2.74, "Li–Ti": 2.78, "Ti–Ti": 2.8, "Cr–Cr": 2.88, "Cr–Ti": 2.9, "Cr–Sn": 3.14, "Ti–Sn": 3.15, "Li–Sn": 3.36, "Li–Li": 3.51}, "lowest_mixture_of_other_formulas": [{"formula": "LiCrTiO4", "space_group": "Imma", "share_of_atoms": 0.625, "formation_energy_eV_per_atom": -2.797, "structure_is_from": "the Materials Project"}, {"formula": "SnO2", "space_group": "P4_2/mnm", "share_of_atoms": 0.188, "formation_energy_eV_per_atom": -1.968, "structure_is_from": "the Materials Project"}, {"formula": "Li2TiO3", "space_group": "C2/c", "share_of_atoms": 0.107, "formation_energy_eV_per_atom": -2.877, "structure_is_from": "the Materials Project"}, {"formula": "LiCrO2", "space_group": "R-3m", "share_of_atoms": 0.071, "formation_energy_eV_per_atom": -2.41, "structure_is_from": "the Materials Project"}, {"formula": "Sn", "share_of_atoms": 0.009}], "energy_above_that_mixture_meV_per_atom": 21}, "notes_on_the_results": {"notes": ["Through its 4 O, each Li shares edges with 0 to 2 Cr and 0 to 2 Ti, and corners with 1 to 5 Cr, 1 to 5 Ti and 3 Sn. Through its 6 O, Cr1 shares edges with 1 Li, 4 Ti and 1 Sn, and corners with 4 Li and 2 Sn. Through its 6 O, Cr2 shares edges with 1 Li, 2 Cr, 2 Ti and 1 Sn, and corners with 4 Li and 2 Sn. Through its 6 O, Ti1 shares edges with 1 Li, 4 Cr and 1 Sn, and corners with 4 Li and 2 Sn. Through its 6 O, Ti2 shares edges with 1 Li, 2 Cr, 2 Ti and 1 Sn, and corners with 4 Li and 2 Sn. Through its 6 O, Sn1 shares edges with 1 Cr and 2 Ti, and corners with 6 Li, 4 Cr and 2 Ti. Through its 6 O, Sn2 shares edges with 2 Cr and 1 Ti, and corners with 6 Li, 2 Cr and 4 Ti.", "The formation energy is relative to bcc Li, Cr's fitted energy, Ti's fitted energy, grey Sn and O₂'s fitted energy.", "No other structure of this formula was found to lie lower.", "The magnetic order is undecided, since the lowest states are too close to rank with confidence.", "Occupations of the d shells' natural orbitals, out of 1 for each spin, with U = 1 eV on Cr and 1.4 eV on Ti: Cr1, majority 0.98 × 3, 0.31, 0.30 and minority 0.25, 0.23, 0.11, 0.09 × 2; Cr2, majority 0.98 × 3, 0.31, 0.30 and minority 0.24 × 2, 0.09 × 2, 0.08; Ti1, 0.31, 0.30, 0.16, 0.15 × 2 in both spins; Ti2, majority 0.57, 0.28, 0.26, 0.14, 0.12 and minority 0.26, 0.25, 0.13, 0.12, 0.11.", "The band gap is indirect, from a point near k = (0.02, 0.57, 0.02) to Γ. Both edges of the gap belong to the minority spin. The least direct gap within one spin lies at the zone-boundary point k = (0.5, 0.5, 0). Here k is in the reciprocal axes of the conventional cell."]}, "run_times": {"relaxation_and_ground_state": ["The learned potential PET-OMat, first guess at the structure, which DFT may not use (28 atoms): 11 s on 4 vCPUs (AMD EPYC).", "r²SCAN+U single point, 15 runs (spin-polarised): from 15 s (28 atoms, 60 k-points, light settings) to 4.3 min (28 atoms, 168 k-points) on 16 vCPUs, summing to 14 min.", "r²SCAN+U single point, 3 runs (28 atoms): from 40 s (36 k-points, spin-polarised) to 46 s (60 k-points, light settings) on 4 vCPUs, summing to 2.2 min.", "r²SCAN+U single point, 2 runs (spin-polarised): 5 s (28 atoms, 128 k-points) and 8 s (56 atoms, 64 k-points) on one H100 GPU.", "r²SCAN+U search for the lowest filling of the orbitals (28 atoms, 9 k-points, spin-polarised, light settings): 12 min on 4 vCPUs (AMD EPYC 7R13).", "r²SCAN+U relaxation, 2 runs (spin-polarised): 9 s (28 atoms, 128 k-points, 7 steps) and 21 s (56 atoms, 32 k-points, 19 steps) on one H100 GPU.", "r²SCAN+U relaxation (28 atoms, 60 k-points, spin-polarised, 7 steps): 77 s on 16 vCPUs (Intel Xeon).", "r²SCAN+U single point, 15 runs (56 atoms, spin-polarised, light settings): from 78 s to 6.6 min (both of those: 36 k-points) on 16 vCPUs, summing to 52 min.", "r²SCAN+U single point (56 atoms, 36 k-points, spin-polarised, light settings): 14 s on one H100 GPU.", "r²SCAN+U single point with band energies, 4 runs (28 atoms, spin-polarised): from 35 s (60 k-points, bands at 15 k-points) to 2.9 min (168 k-points, bands at 261 k-points) on 16 vCPUs (Intel Xeon), summing to 6.9 min.", "r²SCAN+U+SOC single point with band energies (28 atoms, 60 k-points, bands at 15 k-points): 1.9 min on 16 vCPUs (Intel Xeon).", "Together these used 21 vCPU-hours and 56 s of an H100."]}}